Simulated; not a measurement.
{"formula": "Cs3TlMn2Cl9", "space_group": "P-3m1", "property": "magnetic ground state among collinear orders", "method": {"name": "r²SCAN+U+rVV10 (U = 1.7 eV on Mn)", "program": "dft", "known_error": "On oxides and halides with a U in our tests, it told rightly whether a magnet has a net moment or is an antiferromagnet in 158 of 184, missed measured ordered moments by 0.3 μB on average, and gave an order to 10 of 11 that really have none. Its competing phases and elements may have used any of our builds. Put on one zero, their energies agreed within 0.13 meV per atom in nine of ten, but about one magnetic run in fifty ended in another state."}, "notes": ["The moments are spins alone, and a site's is that within a sphere whose radius is about 0.4 of its atom's shortest bond.", "A label such as Cl2 counts that element's sites, in the structure's order.", "The values with spin–orbit coupling rest on a further run, with no atom moved and the spins started along c. All the others leave it out."], "caution": "Some of these results are doubtful; see the notes after them.", "structure": {"cell": {"a": 7.361, "c": 9.069}, "sites": [["Cs", "1a", 0, 0, 0], ["Cs", "2d", "1/3", "2/3", 0.3343], ["Tl", "1b", 0, 0, 0.5], ["Mn", "2d", "1/3", "2/3", 0.8446], ["Cl", "3e", 0.5, 0, 0], ["Cl", "6i", 0.1764, 0.8236, 0.6829]], "relaxed_in": "r²SCAN+U+rVV10 (U = 1.7 eV on Mn)", "starting_structure": "a calculated one from the Alexandria database"}, "values": {"magnetic_order": "antiferromagnetic", "kind_of_order_is_decided_in_this_method": true, "net_moment_μB_per_formula_unit": 0.0, "site_moments_μB": {"Tl": [0.19, -0.19], "Mn": [4.38, -4.38], "Cl2": [0.04, -0.04]}, "with_spin_orbit": {"sizes_of_spin_moments_μB": {"Tl": 0.2, "Mn": 4.37}}, "without_it_on_the_same_k_points": {"sizes_of_spin_moments_μB": {"Tl": 0.2, "Mn": 4.38}}, "list_of_orders": [{"order": "the ground state's order (spins opposed in all of the Mn–Mn pairs at 5.10 Å and none at 7.56 Å)", "energy_meV_per_magnetic_atom": -15.0}, {"order": "parallel spins", "energy_meV_per_magnetic_atom": 0}, {"order": "spins opposed in 2/3 of the Mn–Mn pairs at 5.10 Å and 2/3 at 7.56 Å", "energy_meV_per_magnetic_atom": 11.1}, {"order": "spins opposed in 1/3 of the Mn–Mn pairs at 5.10 Å and 2/3 at 7.56 Å", "energy_meV_per_magnetic_atom": 16.9}]}, "ground_state": {"method": "r²SCAN+U+rVV10", "program": "dft", "energy_above_hull_meV_per_atom": 27}, "notes_on_the_results": {"notes": ["By their coarse meshes of k-points, the list's energies can be several meV off.", "Spins are opposed in all of the Mn–Mn pairs at 5.10 Å and in none at 7.36 Å. The spins form (001) layers 2.8 to 6.2 Å apart, two up and two down. The pairs that Cl bridges at over 140° are Mn–Cl–Mn at 5.10 Å (180°), all opposed.", "This is the lowest state found from 13 collinear starts. The list's distances and energies, per Mn, are from rougher runs with fewer k-points, on the structure relaxed from parallel spins. With the full k-points, and relaxed only where that promised a gain, this state lies 13.9 meV per Mn below parallel spins. Relaxing this order promised next to no gain, so its structure is the one to which the parallel start relaxed. The list leaves out further states, from +35 up.", "The electrons with a U may settle in several states, and this is the lowest that a search found in this cell.", "The ground state's Fermi level lies about 1.1 eV below a gap of about 2.8 eV, with 2 holes between them for every 30 atoms.", "The crystal comes out as a metal with its U, which suits insulators: a U favours moments, and an order of charges or orbitals that would open a gap can be missed."]}}